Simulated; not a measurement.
{"formula": "CaCuGa4", "space_group": "Cmcm", "property": "relaxed structure and formation energy", "method": {"name": "r²SCAN", "program": "dft", "known_error": "On alloys and other crystals with few anions or none in our tests, it missed measured formation enthalpies by 0.05 eV per atom and volumes by 1.5% on average. Its competing phases and elements may have used any of our builds. Put on one zero, their energies agreed within 0.13 meV per atom in nine of ten, but about one magnetic run in fifty ended in another state."}, "notes": ["A learned potential took the relaxation's first steps, and DFT finished it. No distortion of lower symmetry was looked for, except any that an order of spins or orbitals brings, so the crystal may be unstable against one.", "The hull is built from a list of measured and predicted phases of these elements, in the same method. Most of those were relaxed by a learned potential and then loosely by DFT, which in a few left the potential's cell as it was.", "In our tests the cohesive energies of 22 transition metals missed by 0.4 eV per atom on average, and a compound carries its elements' errors in proportion.", "The states at the Fermi level are averaged over about 0.1 eV.", "A label such as Ga1 counts that element's sites, in the structure's order.", "The formation energy is relative to fcc Ca, fcc Cu and α-Ga.", "Our list of phases has no other structure of this formula, so none was compared."], "values": {"formation_energy_eV_per_atom": -0.334, "energy_above_hull_meV_per_atom": 46, "cohesive_energy_eV_per_atom": 3.22, "band_gap_eV": 0.0, "states_at_fermi_level_per_eV_per_atom": 0.24, "unenhanced_sommerfeld_coefficient_mJ_per_K2_per_mol_of_atoms": 0.57, "density_g_per_cm3": 5.97, "volume_Å3_per_atom": 17.74, "magnetic_order": "none", "dimensions_of_bonding": 3, "is_polar": false, "nearest_neighbours_Å": {"Cu–Ga": 2.42, "Ga–Ga": 2.64, "Ca–Ga": 2.91}, "neighbours": {"Ca": "13 Ga at 2.91 to 3.47 Å and 2 Cu at 3.12 Å", "Cu": "7 Ga (1 at 2.42, 2 at 2.49 and 4 at 2.53 Å) and 2 Ca at 3.12 Å", "Ga1": "6 Ga (2 at 2.82 and 4 at 2.85 Å) and 4 Ca at 3.25 Å", "Ga2": "1 Cu at 2.42 Å, 8 Ga (4 at 2.85 and 4 at 3.01 Å) and 3 Ca (1 at 2.91 and 2 at 3.47 Å)", "Ga3": "3 Cu (1 at 2.49 and 2 at 2.53 Å), 6 Ga at 2.64 to 3.02 Å and 3 Ca (2 at 3.04 and 1 at 3.29 Å)"}, "lowest_mixture_of_other_formulas": [{"formula": "Ca2CuGa7", "space_group": "P4mm", "share_of_atoms": 0.833, "formation_energy_eV_per_atom": -0.433, "structure_is_by_analogy": true}, {"formula": "CuGa", "space_group": "C2/m", "share_of_atoms": 0.167, "formation_energy_eV_per_atom": -0.116, "structure_is_from": "our own calculations"}], "energy_above_that_mixture_meV_per_atom": 46}, "structure": {"cell": {"a": 4.115, "b": 15.353, "c": 6.738}, "sites": [["Ca", "4c", 0, 0.3779, 0.25], ["Cu", "4c", 0, 0.7252, 0.25], ["Ga", "4a", 0, 0, 0], ["Ga", "4c", 0, 0.5676, 0.25], ["Ga", "8f", 0, 0.1819, 0.0538]], "relaxed_in": "r²SCAN", "before_relaxation": {"source": "a calculated one from the Alexandria database", "space_group": "Cmcm", "cell": {"a": 4.184, "b": 15.565, "c": 6.796}, "sites": [["Ca", "4c", 0, 0.3773, 0.25], ["Cu", "4c", 0, 0.7246, 0.25], ["Ga", "4a", 0, 0, 0], ["Ga", "4c", 0, 0.5665, 0.25], ["Ga", "8f", 0, 0.1811, 0.0535]]}}, "notes_on_the_results": {"notes": ["The relaxed crystal is itself among the listed phases, one from Alexandria.", "No moments survive from a start with parallel spins."]}, "run_times": {"relaxation_and_ground_state": ["The learned potential PET-MAD, first guess at the structure, which DFT may not use (12 atoms): 12 s on 4 vCPUs (AMD EPYC).", "r²SCAN single point, 3 runs (12 atoms): from 14 s (162 k-points, light settings) to 23 s (162 k-points, spin-polarised, light settings) on 4 vCPUs (AMD EPYC), summing to 55 s.", "r²SCAN single point (12 atoms, 480 k-points): 11 s on 16 vCPUs (AMD EPYC).", "r²SCAN relaxation, 2 runs (12 atoms, 5 steps): 13 s (200 k-points) and 22 s (480 k-points) on 16 vCPUs (AMD EPYC).", "r²SCAN single point with band energies (12 atoms, 240 k-points, bands at 217 k-points): 14 s on 16 vCPUs (AMD EPYC).", "Together these used 20 vCPU-minutes."]}}